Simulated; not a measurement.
{"formula": "Ca2MnIr3Ge4", "space_group": "P-4m2", "property": "Mössbauer parameters", "of": {"nucleus": "193Ir"}, "method": {"name": "r²SCAN", "program": "dft", "known_error": "These runs use the DFT code's usual PAW data, as the ground state did."}, "notes": ["The hyperfine field rests on the calculated magnetic order, leaves out its orbital and dipolar parts, which can be as large, and isn't given as a value. It has hardly been tested at this nucleus, and may be several times off.", "Spin–orbit coupling is left out, which can move the gradients at and beside Ir. In our tests it moved some heavy elements' by next to nothing, and Bi's in Bi₂Se₃ by over half.", "The gradients are those of the magnetic state, whose order, uneven filling of the orbitals or slight distortion can give a site a gradient or an asymmetry that the structure's symmetry forbids.", "Where the asymmetry is near 1, the signs and Vzz's axis say little.", "A range runs over a site's atoms, which the magnetic state makes differ.", "The remaining notes are on the crystal's structure and ground state.", "r²SCAN can give a metal moments that are too large, or that the real one lacks, and can choose the wrong order."], "caution": "The crystal's structure or ground state is in some doubt; see the notes after the results.", "structure": {"cell": {"a": 4.148, "c": 10.54}, "sites": [["Ca", "2g", 0, 0.5, 0.2518], ["Mn", "1a", 0, 0, 0], ["Ir", "1b", 0.5, 0.5, 0], ["Ir", "2g", 0, 0.5, 0.6273], ["Ge", "1c", 0.5, 0.5, 0.5], ["Ge", "1d", 0, 0, 0.5], ["Ge", "2g", 0, 0.5, 0.8624]], "relaxed_in": "r²SCAN", "starting_structure": "a calculated one from the Alexandria database"}, "values": {"sites": {"Ir1": {"isomer_shift_mm_per_s": -0.18, "quadrupole_splitting_mm_per_s": 0.84, "Vzz_1e21_V_per_m2": 4.93, "asymmetry": 0.81, "Vzz_axis": "along c", "contact_hyperfine_field_T": null}, "Ir2": {"isomer_shift_mm_per_s": {"from": 0.95, "to": 0.97}, "quadrupole_splitting_mm_per_s": {"from": -1.88, "to": -1.81}, "Vzz_1e21_V_per_m2": {"from": -12.2, "to": -11.6}, "asymmetry": {"from": 0.02, "to": 0.26}, "Vzz_axis": "along c (towards a neighbouring Ge)", "contact_hyperfine_field_T": null}}, "mean_isomer_shift_mm_per_s": 0.58}, "ground_state": {"method": "r²SCAN", "program": "dft", "energy_above_hull_meV_per_atom": 71, "magnetic_order": "antiferromagnetic"}, "notes_on_the_results": {"notes": ["The parameters are for atoms at rest. Velocities are for the γ ray of 73 keV. The splitting has the sign of eQVzz, for the ground level's tabulated quadrupole moment Q of +751 mb (Stone, IAEA, INDC(NDS)-0833, 2021). A site's number counts its element's sites in the structure's order.", "At Ir1 the calculation gives a contact hyperfine field of zero.", "At Ir2 the calculation gives a contact hyperfine field of size 0.0 to 11.9 T.", "By Löwdin's projections in the DFT code, Ir1's d orbitals hold 8.13 electrons, and dxy + dx²−y² − (dxz + dyz)/2 − dz² is −0.04, with z along the axis of Vzz; Ir2's d orbitals hold 8.17 electrons, and dxy + dx²−y² − (dxz + dyz)/2 − dz² is +0.01, with z along the axis of Vzz. These counts move charge from anions to cations, so they compare only between sites with like neighbours, and to about 0.03 electron. A positive imbalance makes Vzz more positive, but uneven p orbitals, which aren't counted, often outweigh it.", "The isomer shift is against Ir metal, from the density at the nucleus by a straight line that is fitted to the measured shifts of 7 sites. So few sites make the known error itself unsure, and five of them are complex ions, which we calculated in salts of our own choice.", "The remaining notes are on the crystal's structure and ground state.", "In its magnetic order, a distortion shifts atoms by up to 0.01 Å, which is averaged out in the structure that is given."]}, "run_times": {"this_property": ["r²SCAN single point with electric field gradients (20 atoms, 520 k-points, spin-polarised): 6.8 min on 16 vCPUs (Intel Xeon).", "r²SCAN single point with electric field gradients on a coarser k-mesh as a check (20 atoms, 240 k-points, spin-polarised): 90 s on 16 vCPUs (Intel Xeon).", "r²SCAN single point (20 atoms, 288 k-points, spin-polarised): 1.8 min on 16 vCPUs (AMD EPYC).", "Together these used 2.7 vCPU-hours."]}}